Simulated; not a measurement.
{"series": "Ions by the loss of NMe2 from GeCl₄₋ₙ(NMe2)ₙ, in the gas", "what_changes": "the number of Cl ligands that NMe2 replaces, n", "about": "These values are gathered from the members' own records, and the series may have further members that aren't given here. A pair of members is compared in the methods that have both. The methods disagree on it if two put it in opposite orders, each by more than any stated margin, and it's otherwise too close to tell if one is within that margin. Signs are counted likewise. A percentage is null where the mean size is within the margin. Agreement between methods doesn't show that they're right.", "quantities": [{"quantity": "the threshold at 0 K of dissociative attachment, with the electron on what is lost, in eV", "methods_and_checks": ["A threshold is the least energy that an electron has to bring for the parts at rest, with no barrier or resonance calculated, and a negative one means that the step gives out energy. Single points in PySCF, in a triple-zeta basis with diffuse functions (quadruple zeta for CCSD(T)), on ωB97X-D3(BJ) structures, with a shared spin–orbit shift and, unless the value is vertical, zero-point energy. A member may never have been made. Each ion has the lowest form that any start reached. Other isomers weren't searched for, and may lie lower. Thresholds of attachment aren't checked against measurements."], "members": [{"member": "e⁻ + GeCl3(NMe2) → GeCl3 + NMe2⁻", "ωB97M-V": 2.58, "PBE0-D3(BJ)": 2.51, "r²SCAN-D4": 2.35, "B2GP-PLYP-D3(BJ)": 2.69, "CCSD(T)": 2.74}, {"member": "e⁻ + GeCl2(NMe2)2 → GeCl2(NMe2) + NMe2⁻", "ωB97M-V": 2.53, "PBE0-D3(BJ)": 2.41, "r²SCAN-D4": 2.21, "B2GP-PLYP-D3(BJ)": 2.6}, {"member": "e⁻ + Ge(NMe2)4 → Ge(NMe2)3 + NMe2⁻", "ωB97M-V": 2.67, "PBE0-D3(BJ)": 2.5, "r²SCAN-D4": 2.26, "B2GP-PLYP-D3(BJ)": 2.69}], "agreement": {"margin": 0.05, "all methods": {"on_each_member's_sign": {"agree": 3, "disagree": 0}, "on_each_pair's_order": {"agree": 0, "disagree": 1, "too_close_to_tell": 2}}, "PBE0-D3(BJ) against ωB97M-V": {"on_each_member's_sign": {"agree": 3, "disagree": 0}, "on_each_pair's_order": {"agree": 1, "disagree": 0, "too_close_to_tell": 2}, "mean_difference": -0.12, "mean_absolute_difference_as_percent_of_the_mean_size": 4.6, "mean_absolute_difference_in_changes_between_members_as_percent_of_their_mean_size": 71.4}, "r²SCAN-D4 against ωB97M-V": {"on_each_member's_sign": {"agree": 3, "disagree": 0}, "on_each_pair's_order": {"agree": 0, "disagree": 1, "too_close_to_tell": 2}, "mean_difference": -0.32, "mean_absolute_difference_as_percent_of_the_mean_size": 12.3, "mean_absolute_difference_in_changes_between_members_as_percent_of_their_mean_size": 128.6}, "B2GP-PLYP-D3(BJ) against ωB97M-V": {"on_each_member's_sign": {"agree": 3, "disagree": 0}, "on_each_pair's_order": {"agree": 1, "disagree": 0, "too_close_to_tell": 2}, "mean_difference": 0.0667, "mean_absolute_difference_as_percent_of_the_mean_size": 2.6, "mean_absolute_difference_in_changes_between_members_as_percent_of_their_mean_size": 64.3}}}, {"quantity": "the threshold at 0 K of dissociative ionisation, in eV", "methods_and_checks": ["A threshold is the least energy that an electron has to bring for the parts at rest, with no barrier or resonance calculated, and a negative one means that the step gives out energy. Single points in PySCF, in a triple-zeta basis with diffuse functions (quadruple zeta for CCSD(T)), on ωB97X-D3(BJ) structures, with a shared spin–orbit shift and, unless the value is vertical, zero-point energy. A member may never have been made. Each ion has the lowest form that any start reached. Other isomers weren't searched for, and may lie lower. The check that follows covers only the members that are marked as within it. On 16 measured thresholds of dissociative ionisation (of halomethanes, three hydrides and three carbonyls), ωB97M-V is off by a mean of 0.25 eV (2.1%), which passes the limit of 3% that was set beforehand, as do its trends."], "members": [{"member": "e⁻ + GeCl3(NMe2) → GeCl3⁺ + NMe2 + 2 e⁻", "ωB97M-V": 11.53, "PBE0-D3(BJ)": 11.44, "r²SCAN-D4": 11.34, "B2GP-PLYP-D3(BJ)": 11.61, "CCSD(T)": 11.69}, {"member": "e⁻ + GeCl2(NMe2)2 → GeCl2(NMe2)⁺ + NMe2 + 2 e⁻", "note": "In ωB97M-V the form found of GeCl2(NMe2)⁺ lies 0.46 eV above GeCl2 and NMe2⁺ (rearranged), so it's at best metastable, and a loose complex of those would be lower.", "ωB97M-V": 10.37, "PBE0-D3(BJ)": 10.23, "r²SCAN-D4": 10.11, "B2GP-PLYP-D3(BJ)": 10.36}, {"member": "e⁻ + Ge(NMe2)4 → Ge(NMe2)3⁺ + NMe2 + 2 e⁻", "ωB97M-V": 8.73, "PBE0-D3(BJ)": 8.55, "r²SCAN-D4": 8.43, "B2GP-PLYP-D3(BJ)": 8.67}], "agreement": {"margin": 0.05, "all methods": {"on_each_member's_sign": {"agree": 3, "disagree": 0}, "on_each_pair's_order": {"agree": 3, "disagree": 0}}, "PBE0-D3(BJ) against ωB97M-V": {"on_each_member's_sign": {"agree": 3, "disagree": 0}, "on_each_pair's_order": {"agree": 3, "disagree": 0}, "mean_difference": -0.137, "mean_absolute_difference_as_percent_of_the_mean_size": 1.3, "mean_absolute_difference_in_changes_between_members_as_percent_of_their_mean_size": 3.2}, "r²SCAN-D4 against ωB97M-V": {"on_each_member's_sign": {"agree": 3, "disagree": 0}, "on_each_pair's_order": {"agree": 3, "disagree": 0}, "mean_difference": -0.25, "mean_absolute_difference_as_percent_of_the_mean_size": 2.4, "mean_absolute_difference_in_changes_between_members_as_percent_of_their_mean_size": 3.9}, "B2GP-PLYP-D3(BJ) against ωB97M-V": {"on_each_member's_sign": {"agree": 3, "disagree": 0}, "on_each_pair's_order": {"agree": 3, "disagree": 0}, "mean_difference": 0.00333, "mean_absolute_difference_as_percent_of_the_mean_size": 0.5, "mean_absolute_difference_in_changes_between_members_as_percent_of_their_mean_size": 5.0}}}, {"quantity": "the threshold at 0 K of dissociative attachment, with the electron on what remains, in eV", "methods_and_checks": ["A threshold is the least energy that an electron has to bring for the parts at rest, with no barrier or resonance calculated, and a negative one means that the step gives out energy. Single points in PySCF, in a triple-zeta basis with diffuse functions (quadruple zeta for CCSD(T)), on ωB97X-D3(BJ) structures, with a shared spin–orbit shift and, unless the value is vertical, zero-point energy. A member may never have been made. Each ion has the lowest form that any start reached. Other isomers weren't searched for, and may lie lower. Thresholds of attachment aren't checked against measurements."], "members": [{"member": "e⁻ + GeCl3(NMe2) → GeCl3⁻ + NMe2", "ωB97M-V": -0.83, "PBE0-D3(BJ)": -0.83, "r²SCAN-D4": -0.97, "B2GP-PLYP-D3(BJ)": -0.66, "CCSD(T)": -0.59}, {"member": "e⁻ + GeCl2(NMe2)2 → GeCl2(NMe2)⁻ + NMe2", "ωB97M-V": -0.1, "PBE0-D3(BJ)": -0.09, "r²SCAN-D4": -0.24, "B2GP-PLYP-D3(BJ)": 0.07}, {"member": "e⁻ + Ge(NMe2)4 → Ge(NMe2)3⁻ + NMe2", "ωB97M-V": 1.26, "PBE0-D3(BJ)": 1.21, "r²SCAN-D4": 0.98, "B2GP-PLYP-D3(BJ)": 1.4}], "agreement": {"margin": 0.05, "all methods": {"on_each_member's_sign": {"agree": 2, "disagree": 1}, "on_each_pair's_order": {"agree": 3, "disagree": 0}}, "PBE0-D3(BJ) against ωB97M-V": {"on_each_member's_sign": {"agree": 3, "disagree": 0}, "on_each_pair's_order": {"agree": 3, "disagree": 0}, "mean_difference": -0.0133, "mean_absolute_difference_as_percent_of_the_mean_size": 2.7, "mean_absolute_difference_in_changes_between_members_as_percent_of_their_mean_size": 2.9}, "r²SCAN-D4 against ωB97M-V": {"on_each_member's_sign": {"agree": 3, "disagree": 0}, "on_each_pair's_order": {"agree": 3, "disagree": 0}, "mean_difference": -0.187, "mean_absolute_difference_as_percent_of_the_mean_size": 25.6, "mean_absolute_difference_in_changes_between_members_as_percent_of_their_mean_size": 6.7}, "B2GP-PLYP-D3(BJ) against ωB97M-V": {"on_each_member's_sign": {"agree": 2, "disagree": 1}, "on_each_pair's_order": {"agree": 3, "disagree": 0}, "mean_difference": 0.16, "mean_absolute_difference_as_percent_of_the_mean_size": 21.9, "mean_absolute_difference_in_changes_between_members_as_percent_of_their_mean_size": 1.4}}}]}